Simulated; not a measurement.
{"formula": "BiCrO3", "space_group": "R-3c", "property": "electric field gradients and quadrupole couplings", "method": {"name": "r²SCAN+U (U = 1 eV on Cr)", "program": "dft", "known_error": "In our tests on 74 crystals, none a known magnet or with a U, 83 quadrupole couplings lay typically 10% from the measured ones, but small ones can be far off, and in four salts with nearly degenerate d orbitals Fe's Mössbauer splittings were mostly 1.6 to 3 times too large."}, "notes": ["The gradients are for atoms at rest. Vzz is the tensor's principal value of largest size. A coupling is the size of eQVzz/h, for the isotope's tabulated quadrupole moment Q (Stone, IAEA, INDC(NDS)-0833, 2021, and for Bi arXiv:2503.19488). The gradients are calculated with harder PAW data than usual, which can change the gradients at elements other than Bi by about a tenth.", "Spin–orbit coupling is left out, which can move the gradients at and beside Bi. In our tests it moved some heavy elements' by next to nothing, and Bi's in Bi₂Se₃ by over half.", "The gradients are those of the magnetic state, whose order, uneven filling of the orbitals or slight distortion can give a site a gradient or an asymmetry that the structure's symmetry forbids. Where it makes a site's atoms differ, the largest is given. An NQR line leaves out the hyperfine field of that order, which would split it.", "The remaining notes are on the crystal's structure and ground state.", "In our tests on oxides, the gap in r²SCAN with a U missed measured ones by 0.5 eV on average, and was about as often too wide as too narrow.", "With spin–orbit coupling a gap in r²SCAN+U is usually too narrow, so it needn't be nearer the real one than the gap without.", "r²SCAN+U can choose the wrong magnetic order, or give one to a crystal that really has none."], "caution": "The crystal's structure or ground state is in some doubt; see the notes after the results.", "values": {"sites": {"Bi": {"Vzz_1e21_V_per_m2": 32.7, "asymmetry": 0.0, "Vzz_axis": "along c", "isotope": "209Bi", "quadrupole_coupling_size_MHz": 333, "highest_NQR_line_MHz": 55.6}, "Cr": {"Vzz_1e21_V_per_m2": 0.69, "asymmetry": 0.0, "isotope": "53Cr", "quadrupole_coupling_size_MHz": 2.52, "highest_NQR_line_MHz": 1.26}, "O": {"Vzz_1e21_V_per_m2": 2.56, "asymmetry": 0.18, "isotope": "17O", "quadrupole_coupling_size_MHz": 1.58, "highest_NQR_line_MHz": 0.471}}}, "structure": {"cell": {"a": 5.532, "c": 13.107}, "sites": [["Bi", "6a", 0, 0, 0.25], ["Cr", "6b", 0, 0, 0], ["O", "18e", 0.422, 0, 0.25]], "relaxed_in": "r²SCAN+U (U = 1 eV on Cr)", "starting_structure": "a calculated one from the Open Quantum Materials Database"}, "ground_state": {"method": "r²SCAN+U", "program": "dft", "energy_above_hull_meV_per_atom": 48, "magnetic_order": "antiferromagnetic"}, "notes_on_the_results": {"notes": ["By Löwdin's projections, Bi's p orbital along the axis of Vzz holds 0.50 electrons, and the two across it 0.54 each on average. These counts move charge from anions to cations, so they compare only between sites with like neighbours, and to about 0.03 electron. In our tests an imbalance of under 0.2 electron followed the gradient poorly.", "The remaining notes are on the crystal's structure and ground state.", "Another structure of this formula, one from the Materials Project in space group Pnma, lies 28 meV per atom below the crystal.", "Another structure of this formula, a measured one (COD 4004038) in space group C2/c, lies 28 meV per atom below the crystal."]}, "run_times": {"this_property": ["r²SCAN+U single point with electric field gradients (10 atoms, 7×7×7 k-mesh, spin-polarised, 800 eV cutoff): 1.8 min on 4 vCPUs (Intel Xeon).", "r²SCAN+U single point (10 atoms, 7×7×7 k-mesh, spin-polarised): 77 s on 4 vCPUs (Intel Xeon).", "Together these used 12 vCPU-minutes."]}}